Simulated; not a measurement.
{"formula": "Tm(OH)2Br", "space_group": "P2_1/m", "property": "relaxed structure and formation energy", "method": {"name": "r²SCAN+rVV10", "program": "our DFT code", "known_error": "On layered crystals in our tests, it missed measured formation enthalpies by 0.08 eV per atom and volumes by 1.9% on average. Its competing phases and elements may have used any of our builds. Put on one zero, their energies agreed within 0.13 meV per atom in nine of ten, but about one magnetic run in fifty ended in another state."}, "notes": ["A learned potential took the relaxation's first steps, and DFT finished it. No distortion of lower symmetry was looked for, except any that an order of spins or orbitals brings, so the crystal may be unstable against one.", "The hull is built from a list of measured and predicted phases of these elements, in the same method. Most of those were relaxed by a learned potential and then loosely by DFT, which in a few left the potential's cell as it was.", "The formation energy leaves out zero-point energy, which matters with so much hydrogen.", "A label such as O1 counts that element's sites, in the structure's order.", "Our list of phases has no other structure of this formula, so none was compared.", "Tm is calculated as trivalent, with its 4f electrons held in the core, so their moment and levels are left out. Its PAW file is pslibrary's, regenerated with an added f projector that was set by agreement with VASP.", "Holding 4f in the core leaves false steps in formation energy from one lanthanide to the next. In our tests against measurement, and relative to La₂O₃, the sesquioxides in plain r²SCAN are bound too weakly by 0.4 eV for each Pr, 0.25 for Nd and 0.1 for Sm, and too strongly by up to 0.1 for Tb to Er and 0.2 for Tm. Gd's and Lu's, with 4f in the valence, are 0.15 and 0.2 too weak on that scale. The steps are smaller in alloys. The energy above the hull mostly cancels these steps. A frozen 4f shell overstates the lanthanides' contraction. In our r²SCAN tests against measured cells, insulators' volumes were typically 2% too large with Pr or Nd and 1 to 2% too small with Dy to Tm, against 0.5% too large with Y, La or Lu. Tm's empty 4f level may really lie below the conduction band, and narrow the gap.", "The gap in r²SCAN+rVV10 is usually too narrow, unless a real 4f level lies inside it."], "values": {"formation_energy_eV_per_atom": -2.255, "energy_above_hull_meV_per_atom": 0, "band_gap_eV": 4.45, "gap_is_direct": true, "least_direct_gap_eV": 4.45, "density_g_per_cm3": 6.48, "volume_Å3_per_atom": 12.08, "magnetic_order_without_4f_moments": "none", "dimensions_of_bonding": 2, "is_polar": false, "nearest_neighbours_Å": {"O–H": 0.97, "Tm–O": 2.27, "H–Br": 2.6}, "neighbours": {"Tm": "6 O at 2.27 to 2.37 Å and 2 Br at 2.94 Å [1 more Br at 3.80 Å]", "O1": "1 H at 0.97 Å and 3 Tm (1 at 2.27 and 2 at 2.37 Å)", "O2": "1 H at 0.97 Å and 3 Tm (2 at 2.28 and 1 at 2.36 Å)", "H1": "1 O at 0.97 Å, facing 2 Br at 2.60 Å (O–H···Br 136°)", "H2": "1 O at 0.97 Å, facing 1 Br at 2.66 Å (O–H···Br 173°)", "Br": "3 H (2 at 2.60 and 1 at 2.66 Å) (bonded to other atoms) and 2 Tm at 2.94 Å (Tm–Br–Tm 75°)"}, "shortest_distances_of_other_pairs_Å": {"Tm–Tm": 3.58}, "lowest_mixture_of_other_formulas": [{"formula": "TmOBr", "space_group": "P4/nmm", "share_of_atoms": 0.417, "formation_energy_eV_per_atom": -3.328, "structure_is_from": "the Materials Project"}, {"formula": "(H3O)Br·3H2O", "space_group": "P2_1", "share_of_atoms": 0.389, "formation_energy_eV_per_atom": -0.999, "structure_is_from": "the Materials Project"}, {"formula": "Tm(OH)3", "space_group": "P6_3/m", "share_of_atoms": 0.194, "formation_energy_eV_per_atom": -2.187, "structure_is_from": "the Materials Project"}], "energy_above_that_mixture_meV_per_atom": -55}, "structure": {"cell": {"a": 6.149, "b": 3.582, "c": 6.835, "beta": 105.68}, "sites": [["Tm", "2e", 0.2187, 0.25, 0.3997], ["O", "2e", 0.0444, 0.25, 0.6531], ["O", "2e", 0.6063, 0.25, 0.4163], ["H", "2e", 0.1343, 0.25, 0.7936], ["H", "2e", 0.6226, 0.25, 0.2792], ["Br", "2e", 0.7235, 0.25, 0.9245]], "relaxed_in": "r²SCAN+rVV10", "before_relaxation": {"source": "a calculated one, made by putting other elements into a structure from the Materials Project or the Crystallography Open Database and relaxing it with the learned potential PET-OMat", "space_group": "P2_1/m", "cell": {"a": 6.261, "b": 3.597, "c": 6.901, "beta": 104.06}, "sites": [["Tm", "2e", 0.2227, 0.25, 0.4015], ["O", "2e", 0.0387, 0.25, 0.6511], ["O", "2e", 0.6058, 0.25, 0.4133], ["H", "2e", 0.122, 0.25, 0.7913], ["H", "2e", 0.6257, 0.25, 0.2766], ["Br", "2e", 0.7274, 0.25, 0.9277]]}}, "notes_on_the_results": {"notes": ["Through its 6 O and 2 Br, Tm shares faces with 2 Tm, and edges with 4 Tm.", "The strongest bonds, judged by their lengths, form layers, and the shortest contact between those is H–Br at 2.60 Å. Between atoms other than H it is O–Br at 3.37 Å.", "The formation energy is relative to hcp Tm (taken without spin, though weak 5d moments would lower that metal by about 25 meV per atom in r²SCAN with 4f frozen), O₂ molecules, H₂ molecules and solid Br₂.", "No moments survive from a start with parallel spins.", "The band gap is direct, at Γ."]}, "run_times": {"relaxation_and_ground_state": ["Our DFT code, r²SCAN+rVV10 single point (12 atoms, 72 k-points, spin-polarised): 7 s on 4 vCPUs (AMD EPYC).", "Our DFT code, r²SCAN+rVV10 relaxation, 2 runs (12 atoms): 10 s (270 k-points, 2 steps) and 11 s (72 k-points, 9 steps) on 16 vCPUs (Intel Xeon).", "Our DFT code, r²SCAN+rVV10 single point with band energies (12 atoms, 72 k-points, bands at 128 k-points): 6 s on 16 vCPUs (Intel Xeon).", "Our DFT code, r²SCAN+rVV10 single point with band energies (12 atoms, 72 k-points, bands at 5 k-points): 8 s on 4 vCPUs (Intel Xeon).", "Together these used 8.2 vCPU-minutes."]}}